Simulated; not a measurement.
{"formula": "Sr2B5O9(OH)·H2O", "space_group": "P1", "property": "point defect", "of": {"defect": "O vacancy", "site": ["O", "1a", 0.4413, 0.8475, 0.9156]}, "method": {"name": "HSE06 supercell at one k-point, with the atoms held where r²SCAN left them after a search in PBEsol, and corrected for its size", "program": "VASP 6.6.1, with our DFT code for the band gap and the permittivities, and pydefect 0.10.1 for the correction", "known_error": "Seven anion vacancies' levels were 0.5 eV from measured ones on average."}, "notes": ["The remaining notes are on the crystal's structure and ground state.", "The gap in r²SCAN is typically 20 to 30% too narrow, by our tests."], "caution": "Some of these results are doubtful; see the notes after them.", "structure": {"cell": {"a": 6.495, "b": 6.512, "c": 11.329, "alpha": 88.33, "beta": 86.12, "gamma": 61.37}, "sites": [["Sr", "1a", 0, 0, 0], ["Sr", "1a", 0.0033, 0.813, 0.4759], ["Sr", "1a", 0.4132, 0.9532, 0.6879], ["Sr", "1a", 0.4126, 0.4544, 0.1946], ["H", "1a", 0.925, 0.6468, 0.7259], ["H", "1a", 0.9633, 0.2597, 0.2273], ["H", "1a", 0.8685, 0.2076, 0.7617], ["H", "1a", 0.8976, 0.7481, 0.2353], ["H", "1a", 0.9232, 0.9395, 0.7349], ["H", "1a", 0.9198, 1.0316, 0.233], ["B", "1a", 0.3119, 0.3432, 0.9563], ["B", "1a", 0.353, 0.1617, 0.4163], ["B", "1a", 0.4028, 0.4138, 0.7477], ["B", "1a", 0.4158, 0.9181, 0.2393], ["B", "1a", 0.4949, 0.6029, 0.9089], ["B", "1a", 0.493, 0.4109, 0.5218], ["B", "1a", 0.5301, 0.9153, 0.0144], ["B", "1a", 0.5754, 0.7247, 0.4329], ["B", "1a", 0.8715, 0.5236, 0.9949], ["B", "1a", 0.9055, 0.3313, 0.4746], ["O", "1a", 0.0163, 0.7919, 0.2487], ["O", "1a", 0.0963, 0.3571, 0.0148], ["O", "1a", 0.1381, 0.1691, 0.4789], ["O", "1a", 0.3097, 0.3139, 0.8276], ["O", "1a", 0.3185, 0.5623, 0.9772], ["O", "1a", 0.3363, 0.1367, 0.2852], ["O", "1a", 0.3727, 0.372, 0.4266], ["O", "1a", 0.3987, 0.3584, 0.6333], ["O", "1a", 0.4004, 0.881, 0.1228], ["O", "1a", 0.4413, 0.8475, 0.9156], ["O", "1a", 0.441, 0.6571, 0.5192], ["O", "1a", 0.497, 0.5499, 0.7811], ["O", "1a", 0.5033, 0.7252, 0.3109], ["O", "1a", 0.5109, 0.1457, 0.0079], ["O", "1a", 0.5511, 0.9525, 0.4603], ["O", "1a", 0.7306, 0.4449, 0.9512], ["O", "1a", 0.7499, 0.2541, 0.5118], ["O", "1a", 0.7867, 0.7529, 0.0234], ["O", "1a", 0.8305, 0.5535, 0.4344], ["O", "1a", 0.8507, 0.2111, 0.2076], ["O", "1a", 0.8512, 0.7934, 0.6846], ["O", "1a", 0.9887, 0.0471, 0.7706]], "relaxed_in": "r²SCAN", "starting_structure": "a measured one from the Crystallography Open Database"}, "values": {"host_band_gap_eV": 6.95, "stable_charges": [2, 0], "further_charges_may_be_stable": true, "transition_levels": [{"charges": "+2/0", "above_valence_band_eV": 3.88, "below_conduction_band_eV": 3.07}]}, "ground_state": {"method": "r²SCAN", "program": "our DFT code", "energy_above_hull_meV_per_atom": 0, "magnetic_order": "none"}, "notes_on_the_results": {"notes": ["Charges from +2 to 0 were calculated, in a supercell of 126 atoms whose images lie 11.2 Å apart. There, at one mean-value k-point, away from Γ, VASP relaxed nine defect structures with PBEsol, and then, with r²SCAN, the best at each charge that the defect held. A relaxation stops, often at its first step in the second functional, once it is predicted to gain under 4 meV more in the first or 8 meV in the second, and that gain is counted. One that runs out of steps may have up to 50 meV left. The size correction (after Kumagai and Oba) uses a static permittivity of 6.6 to 8.7 by axis. Of two sites it is on the one that is lowest at a charge of +2, by 0.28 eV in PBEsol. Its other charges were started only there, and on another site its levels may differ. Of the 22 sites that O has, only three were calculated.", "VASP then ran HSE06 on three of the defect's structures and on the perfect cell, with the atoms held. Those are the states that were stable in r²SCAN or might become so, and the hybrid hasn't tested any other charge. The valence-band top is the perfect cell's highest level, moved by r²SCAN's step from its k-point to the true top, and the gap of 7.0 eV is HSE06's by our DFT code.", "As the Fermi level rises through the gap, the defect's charge goes from +2 to 0. (+2/0) lies 3.88 eV above the valence-band top and 3.07 eV below the conduction-band bottom. It takes more than one electron at once (negative U), and there the charge +1 lies 0.23 eV higher. No negative state was found to be stable in the gap.", "Counting from the valence-band top, the study from r²SCAN's energies, in the same gap, has (+2/0) at 3.84 eV.", "At a charge of +2, its 2 nearest B (at first 1.46 Å away) move about 0.5 Å outwards. At a charge of 0, its 2 nearest B (at first 1.46 Å away) move about 0.2 Å inwards.", "It didn't settle on every site, so a lower one may have been missed. No run was made at a negative charge, since the search stops where PBEsol shows no level of the defect's own for more electrons, so such a state isn't ruled out.", "HSE06 often makes so wide a gap too narrow, by a few tenths of an eV or, in the widest, by over 2 eV, so levels may lie further from one edge or both than is given, and one just inside the true gap may be missed.", "Another form of this crystal is 4 meV per atom lower, so this one may be unstable to a distortion that this supercell can't hold."]}, "run_times": {"this_property": ["Our DFT code, r²SCAN single point (42 atoms, 24 k-points): 6 s on 16 vCPUs (AMD EPYC).", "Our DFT code, HSE06 single point with band energies (42 atoms, 18 k-points, bands at 2 k-points): 2.1 min on 16 vCPUs (AMD EPYC).", "Our DFT code, r²SCAN single point with band energies (42 atoms, 60 k-points, bands at 4 k-points): 10 s on 16 vCPUs (AMD EPYC).", "Our DFT code, r²SCAN DFPT Γ-point phonons, permittivity and Born charges with their ground state (42 atoms, 24 k-points, further k-points of its own for the field's response): 2.0 min on 16 vCPUs (AMD EPYC).", "pydefect, finite-size charge corrections, 9 runs: 2 to 3 s each on 4 vCPUs, summing to 19 s.", "Its runs, timed or not, include those on the perfect crystal, and the semilocal search for the defect's structures."]}}